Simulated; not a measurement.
{"material": "amorphous La₁O₀.₉₁N₀.₃₉ on GaAs", "family": "amorphous insulators on silicon, germanium and other cubic channels", "design": {"channel": "GaAs", "host": "La", "guest": null, "share": 0.2, "nitrogen": 0.3}, "what": "one periodic stack of amorphous La₁O₀.₉₁N₀.₃₉ and GaAs(001), with two interfaces", "formula": "Ga48La51As40N23O54", "method": "A stack is periodic, with two abrupt interfaces on GaAs(001), and has no native oxide, interlayer, hydrogen or fixed charge. Both of the channel's faces end in Ga. The insulator has just enough extra anions to take the electrons of the faces' cut bonds. The insulator was melted and quenched between the faces by the learned potential PET-MAD, with every mass set to 25 u, under restraints that keep the channel whole, its back bonds free of anions, the anions apart and the film unpolarised. Then r²SCAN relaxed it for up to about eight steps at one k-point, with the channel's inner planes held, and lined up the two sides by the potentials at their atoms. The insulator's edges are medians over 6 cells of the glass alone, which PET-MAD quenched and r²SCAN relaxed. They are from PBE0 with 1/ε∞ of exact exchange, in one snapshot of PET-MAD's zero-point and 300 K vibrations. The channel's edges are HSE06's at r²SCAN's lattice, with the valence edge raised as spin–orbit coupling raises r²SCAN's. The code is our DFT code, but for the channel's lattice and spin–orbit shift and the glass's ε∞, which are VASP's.", "check_against_measurements": {"summary": "This method failed its check, against internal photoemission from one group on 12 channels and photoemission from seven groups on silicon. Between channels, a change in the insulator's conduction edge over the channel's valence edge was 0.68 eV off (root mean square), where 0.5 was allowed and predicting no change gives 0.70. A change of insulator was 0.69 eV off for electrons, against 0.64, and 0.87 for holes, against 0.92. Without silica, both were about twice as far off as predicting no change. Against internal photoemission, the conduction edges of insulators other than silica lay 0.5 eV too low on silicon, on average, and 0.5 eV too high on germanium. Barriers for holes were 0.7 eV too high on average, and Al₂O₃'s and HfO₂'s on silicon 0.9 to 2.3 eV too high. Nine of the alloy channels weren't compared, SiGe among them. The channel's gap, which the barrier for electrons subtracts, is unchecked, as are the density, the permittivity and the bonds.", "properties": {}}, "caveats": ["The potential feels no long-range field, and it sets where the ions near the interface end up, and so the interface's dipole. Melting eight pairs again in r²SCAN moved their mean barriers by up to 0.7 eV, and the standard errors leave that out.", "A stack has a gap if r²SCAN gives it over 0.3 eV at its one k-point. The others are averaged in, and the mean is unsound if they are the majority.", "By our own rule, a cell is partly crystallised if its cations' strongest Bragg peak is over half a perfect crystal's. Glassy ones have 0.15 to 0.4 of it, and some lie between.", "The hybrid's gaps of these glasses can miss those of real films by about 2 eV either way. Silica's is 9.9 eV against a measured 8.9 (Afanas'ev and Stesmans, 2000)."], "against_photoemission": "This very pair wasn't compared. In the check's AlLaO₃ on GaAs, the insulator's conduction edge over the channel's valence edge is 0.48 eV above one group's measured value, and the barrier for holes is 0.13 eV below what follows from that group's gap of the insulator. Nitrogen moves the valence edge, and this design may miss by another amount.", "this_stack": {"electron_barrier_ev": 0.692, "hole_barrier_ev": 0.871, "r2scan_gap_at_one_k_point_ev": 1.573}, "mean_of_all_stacks": {"electron_barrier_ev": 0.807, "hole_barrier_ev": 0.76, "percent_with_a_gap": 70.0}, "partly_crystallised": false, "strongest_bragg_peak_of_the_cations": 0.253, "mean_atom_of_the_channel_faces": {"bonds_to_insulator_anions": 1.688, "bonds_to_insulator_cations": 0.0, "bonds_along_the_face": 0.0, "share_with_under_four_bonds": 0.312}, "largest_force_left_ev_angstrom": 0.573, "quench_ps": 13.8, "structure_from_learned_potential": {"lattice_angstrom": [[11.336, 0.0, 0.0], [0.0, 11.336, 0.0], [0.0, 0.0, 34.644]], "sites_fractional": [["Ga", 0.0121, 0.0106, 0.4092], ["Ga", 0.2466, 0.2556, 0.4069], ["Ga", 0.9551, 0.4761, 0.4198], ["Ga", 0.2633, 0.7748, 0.4119], ["Ga", 0.5451, 0.0625, 0.4158], ["Ga", 0.7686, 0.2503, 0.4161], ["Ga", 0.5281, 0.5237, 0.4075], ["Ga", 0.7453, 0.7398, 0.4112], ["As", 0.1148, 0.3842, 0.3722], ["As", 0.3861, 0.1351, 0.3703], ["As", 0.1301, 0.8788, 0.3689], ["As", 0.3757, 0.6319, 0.3715], ["As", 0.6368, 0.376, 0.3697], ["As", 0.8809, 0.1284, 0.3691], ["As", 0.6245, 0.8846, 0.3741], ["As", 0.8783, 0.6228, 0.3715], ["Ga", 0.0036, 0.2535, 0.3275], ["Ga", 0.2578, 0.0058, 0.3276], ["Ga", 0.0011, 0.7492, 0.3281], ["Ga", 0.2488, 0.5011, 0.3291], ["Ga", 0.5062, 0.2592, 0.3274], ["Ga", 0.7517, 0.0008, 0.329], ["Ga", 0.5033, 0.7564, 0.329], ["Ga", 0.7525, 0.5018, 0.3277], ["As", 0.125, 0.125, 0.2863], ["As", 0.375, 0.375, 0.2863], ["As", 0.125, 0.625, 0.2863], ["As", 0.375, 0.875, 0.2863], ["As", 0.625, 0.125, 0.2863], ["As", 0.875, 0.375, 0.2863], ["As", 0.625, 0.625, 0.2863], ["As", 0.875, 0.875, 0.2863], ["Ga", 0.0, 0.0, 0.2454], ["Ga", 0.25, 0.25, 0.2454], ["Ga", 0.0, 0.5, 0.2454], ["Ga", 0.25, 0.75, 0.2454], ["Ga", 0.5, 0.0, 0.2454], ["Ga", 0.75, 0.25, 0.2454], ["Ga", 0.5, 0.5, 0.2454], ["Ga", 0.75, 0.75, 0.2454], ["As", 0.125, 0.375, 0.2045], ["As", 0.375, 0.125, 0.2045], ["As", 0.125, 0.875, 0.2045], ["As", 0.375, 0.625, 0.2045], ["As", 0.625, 0.375, 0.2045], ["As", 0.875, 0.125, 0.2045], ["As", 0.625, 0.875, 0.2045], ["As", 0.875, 0.625, 0.2045], ["Ga", 0.0, 0.25, 0.1636], ["Ga", 0.25, 0.0, 0.1636], ["Ga", 0.0, 0.75, 0.1636], ["Ga", 0.25, 0.5, 0.1636], ["Ga", 0.5, 0.25, 0.1636], ["Ga", 0.75, 0.0, 0.1636], ["Ga", 0.5, 0.75, 0.1636], ["Ga", 0.75, 0.5, 0.1636], ["As", 0.125, 0.125, 0.1227], ["As", 0.375, 0.375, 0.1227], ["As", 0.125, 0.625, 0.1227], ["As", 0.375, 0.875, 0.1227], ["As", 0.625, 0.125, 0.1227], ["As", 0.875, 0.375, 0.1227], ["As", 0.625, 0.625, 0.1227], ["As", 0.875, 0.875, 0.1227], ["Ga", 0.0051, 0.9985, 0.0798], ["Ga", 0.2476, 0.2501, 0.0807], ["Ga", 0.9992, 0.5, 0.0816], ["Ga", 0.2513, 0.7498, 0.0825], ["Ga", 0.505, 0.0029, 0.0804], ["Ga", 0.7524, 0.2441, 0.0794], ["Ga", 0.5025, 0.5003, 0.0809], ["Ga", 0.7524, 0.7454, 0.0809], ["As", 0.1229, 0.3789, 0.041], ["As", 0.3745, 0.1278, 0.0391], ["As", 0.135, 0.8727, 0.0398], ["As", 0.3784, 0.6309, 0.0415], ["As", 0.6285, 0.3749, 0.0385], ["As", 0.8881, 0.1248, 0.0352], ["As", 0.6376, 0.8766, 0.04], ["As", 0.8814, 0.6234, 0.039], ["Ga", 0.9993, 0.276, 0.992], ["Ga", 0.2991, 0.9572, 0.0008], ["Ga", 0.0248, 0.7359, 0.9965], ["Ga", 0.2393, 0.5168, 0.0012], ["Ga", 0.4654, 0.2883, 0.0005], ["Ga", 0.8104, 0.9529, 0.9986], ["Ga", 0.4681, 0.792, 0.0036], ["Ga", 0.7782, 0.4777, 0.9975], ["N", 0.6782, 0.9415, 0.7082], ["O", 0.3796, 0.1457, 0.5287], ["O", 0.665, 0.9131, 0.8027], ["La", 0.6916, 0.9, 0.5807], ["N", 0.8318, 0.1185, 0.7943], ["O", 0.165, 0.8256, 0.8779], ["La", 0.4928, 0.4083, 0.6653], ["La", 0.5269, 0.791, 0.8382], ["O", 0.9298, 0.3957, 0.8685], ["La", 0.8079, 0.8451, 0.7548], ["La", 0.0887, 0.2632, 0.8564], ["O", 0.7177, 0.0003, 0.9555], ["La", 0.7896, 0.2881, 0.8293], ["O", 0.0278, 0.5432, 0.4642], ["O", 0.8289, 0.8355, 0.6279], ["N", 0.296, 0.8009, 0.4618], ["La", 0.2503, 0.6504, 0.5081], ["O", 0.6624, 0.0639, 0.6232], ["O", 0.2892, 0.4697, 0.6834], ["O", 0.9722, 0.9225, 0.7135], ["La", 0.0081, 0.1013, 0.7596], ["O", 0.3848, 0.6381, 0.8898], ["N", 0.3597, 0.4083, 0.9776], ["La", 0.5072, 0.0918, 0.6696], ["N", 0.6674, 0.1443, 0.4434], ["O", 0.0762, 0.6837, 0.5436], ["N", 0.0878, 0.2286, 0.948], ["O", 0.0923, 0.2925, 0.788], ["N", 0.1385, 0.6259, 0.9705], ["La", 0.8345, 0.5053, 0.5921], ["N", 0.8733, 0.3691, 0.9706], ["La", 0.0004, 0.684, 0.688], ["O", 0.6865, 0.5547, 0.9602], ["O", 0.3989, 0.7802, 0.6956], ["N", 0.2278, 0.4449, 0.5244], ["La", 0.227, 0.0502, 0.4839], ["La", 0.8106, 0.9788, 0.848], ["La", 0.8265, 0.0159, 0.6666], ["N", 0.7165, 0.164, 0.8823], ["O", 0.3147, 0.0116, 0.6361], ["O", 0.8065, 0.805, 0.4563], ["La", 0.0684, 0.0203, 0.9388], ["O", 0.5348, 0.5638, 0.712], ["La", 0.8416, 0.993, 0.4898], ["La", 0.293, 0.168, 0.5893], ["O", 0.3182, 0.6343, 0.5874], ["O", 0.4625, 0.9823, 0.8744], ["O", 0.1352, 0.8129, 0.6509], ["La", 0.9659, 0.195, 0.5803], ["O", 0.9768, 0.4017, 0.5558], ["La", 0.517, 0.8027, 0.4698], ["N", 0.4584, 0.2399, 0.623], ["La", 0.0632, 0.3435, 0.4937], ["O", 0.9984, 0.6152, 0.823], ["La", 0.6237, 0.7442, 0.6806], ["La", 0.6828, 0.4519, 0.4815], ["O", 0.7567, 0.5778, 0.5325], ["La", 0.3089, 0.2312, 0.7731], ["La", 0.5149, 0.2008, 0.8637], ["La", 0.5049, 0.9786, 0.9399], ["La", 0.1299, 0.3304, 0.6822], ["O", 0.8776, 0.8555, 0.54], ["La", 0.2658, 0.7549, 0.9286], ["N", 0.9227, 0.8541, 0.9715], ["La", 0.1525, 0.4976, 0.586], ["N", 0.8541, 0.366, 0.446], ["La", 0.3274, 0.6005, 0.7319], ["O", 0.3545, 0.447, 0.7775], ["La", 0.9119, 0.6824, 0.5007], ["La", 0.011, 0.4768, 0.9265], ["La", 0.5957, 0.4626, 0.7717], ["La", 0.3405, 0.7988, 0.6318], ["La", 0.7324, 0.2074, 0.9461], ["O", 0.4582, 0.008, 0.4588], ["N", 0.5027, 0.767, 0.9506], ["O", 0.9852, 0.4677, 0.7033], ["N", 0.6129, 0.2615, 0.7], ["La", 0.5211, 0.6074, 0.5726], ["O", 0.4934, 0.4447, 0.4527], ["O", 0.6201, 0.9149, 0.5162], ["N", 0.0261, 0.0225, 0.4607], ["N", 0.5755, 0.2686, 0.8043], ["La", 0.1255, 0.0163, 0.6708], ["O", 0.8271, 0.3145, 0.6201], ["La", 0.2621, 0.9902, 0.8506], ["O", 0.81, 0.694, 0.7096], ["O", 0.9445, 0.8843, 0.8048], ["La", 0.4965, 0.5419, 0.9413], ["O", 0.1981, 0.0326, 0.7864], ["O", 0.113, 0.16, 0.5353], ["O", 0.5633, 0.5908, 0.8238], ["O", 0.3004, 0.2055, 0.8447], ["O", 0.8861, 0.6224, 0.9103], ["O", 0.1969, 0.4095, 0.8895], ["O", 0.7756, 0.12, 0.5446], ["O", 0.0656, 0.069, 0.8745], ["La", 0.1101, 0.7717, 0.8122], ["La", 0.6426, 0.2545, 0.59], ["La", 0.002, 0.4817, 0.7722], ["O", 0.5174, 0.204, 0.9545], ["La", 0.6371, 0.1087, 0.7603], ["N", 0.9473, 0.1852, 0.6954], ["O", 0.4597, 0.387, 0.8934], ["O", 0.4366, 0.0804, 0.746], ["O", 0.1431, 0.2945, 0.616], ["N", 0.3418, 0.8176, 0.8035], ["La", 0.5729, 0.1116, 0.5049], ["La", 0.3822, 0.3429, 0.497], ["La", 0.7552, 0.7473, 0.9399], ["O", 0.6341, 0.6321, 0.4342], ["La", 0.0045, 0.8163, 0.5938], ["O", 0.7243, 0.7867, 0.8745], ["N", 0.5499, 0.7676, 0.6136], ["O", 0.6253, 0.4672, 0.6135], ["N", 0.8012, 0.466, 0.7886], ["N", 0.274, 0.9829, 0.9462], ["La", 0.8147, 0.3349, 0.6899], ["O", 0.2106, 0.1708, 0.7132], ["N", 0.2341, 0.2438, 0.459], ["La", 0.3618, 0.4892, 0.8478], ["O", 0.5874, 0.3312, 0.5259], ["La", 0.2906, 0.2746, 0.9319], ["La", 0.8144, 0.5949, 0.8488], ["La", 0.3286, 0.9153, 0.7479], ["O", 0.1249, 0.6633, 0.7472], ["O", 0.0105, 0.0245, 0.6174], ["O", 0.4597, 0.6625, 0.5126], ["O", 0.9892, 0.6056, 0.6208]]}, "structure_after_r2scan": {"lattice_angstrom": [[11.336, 0.0, 0.0], [0.0, 11.336, 0.0], [0.0, 0.0, 34.644]], "sites_fractional": [["Ga", 0.002, 0.0097, 0.4066], ["Ga", 0.2409, 0.25, 0.404], ["Ga", 0.952, 0.4716, 0.4169], ["Ga", 0.2522, 0.7808, 0.4074], ["Ga", 0.5394, 0.0555, 0.4136], ["Ga", 0.7612, 0.2463, 0.4138], ["Ga", 0.5156, 0.5215, 0.4061], ["Ga", 0.7326, 0.7344, 0.4091], ["As", 0.1117, 0.3835, 0.3705], ["As", 0.384, 0.1331, 0.3684], ["As", 0.1214, 0.8829, 0.3653], ["As", 0.369, 0.6333, 0.3698], ["As", 0.6304, 0.3763, 0.3691], ["As", 0.8744, 0.1287, 0.3669], ["As", 0.6206, 0.8831, 0.3721], ["As", 0.8725, 0.6209, 0.3705], ["Ga", 0.0019, 0.252, 0.3268], ["Ga", 0.257, 0.0059, 0.3266], ["Ga", 0.9965, 0.7459, 0.3275], ["Ga", 0.2471, 0.5, 0.3283], ["Ga", 0.5047, 0.2578, 0.3268], ["Ga", 0.749, 0.9981, 0.3279], ["Ga", 0.5012, 0.7548, 0.3283], ["Ga", 0.7499, 0.4996, 0.3274], ["As", 0.125, 0.125, 0.2863], ["As", 0.375, 0.375, 0.2863], ["As", 0.125, 0.625, 0.2863], ["As", 0.375, 0.875, 0.2863], ["As", 0.625, 0.125, 0.2863], ["As", 0.875, 0.375, 0.2863], ["As", 0.625, 0.625, 0.2863], ["As", 0.875, 0.875, 0.2863], ["Ga", 0.0, 0.0, 0.2454], ["Ga", 0.25, 0.25, 0.2454], ["Ga", 0.0, 0.5, 0.2454], ["Ga", 0.25, 0.75, 0.2454], ["Ga", 0.5, 0.0, 0.2454], ["Ga", 0.75, 0.25, 0.2454], ["Ga", 0.5, 0.5, 0.2454], ["Ga", 0.75, 0.75, 0.2454], ["As", 0.125, 0.375, 0.2045], ["As", 0.375, 0.125, 0.2045], ["As", 0.125, 0.875, 0.2045], ["As", 0.375, 0.625, 0.2045], ["As", 0.625, 0.375, 0.2045], ["As", 0.875, 0.125, 0.2045], ["As", 0.625, 0.875, 0.2045], ["As", 0.875, 0.625, 0.2045], ["Ga", 0.0, 0.25, 0.1636], ["Ga", 0.25, 0.0, 0.1636], ["Ga", 0.0, 0.75, 0.1636], ["Ga", 0.25, 0.5, 0.1636], ["Ga", 0.5, 0.25, 0.1636], ["Ga", 0.75, 0.0, 0.1636], ["Ga", 0.5, 0.75, 0.1636], ["Ga", 0.75, 0.5, 0.1636], ["As", 0.125, 0.125, 0.1227], ["As", 0.375, 0.375, 0.1227], ["As", 0.125, 0.625, 0.1227], ["As", 0.375, 0.875, 0.1227], ["As", 0.625, 0.125, 0.1227], ["As", 0.875, 0.375, 0.1227], ["As", 0.625, 0.625, 0.1227], ["As", 0.875, 0.875, 0.1227], ["Ga", 0.0019, 0.0005, 0.0806], ["Ga", 0.2435, 0.2551, 0.0812], ["Ga", 0.9982, 0.5011, 0.0808], ["Ga", 0.251, 0.7523, 0.083], ["Ga", 0.5039, 0.001, 0.0809], ["Ga", 0.75, 0.2451, 0.0791], ["Ga", 0.5021, 0.4992, 0.0817], ["Ga", 0.7546, 0.7443, 0.081], ["As", 0.1201, 0.38, 0.0395], ["As", 0.3769, 0.1356, 0.0401], ["As", 0.1297, 0.8729, 0.0403], ["As", 0.3742, 0.6273, 0.0426], ["As", 0.6236, 0.3763, 0.0385], ["As", 0.8841, 0.1247, 0.0362], ["As", 0.6415, 0.8792, 0.0397], ["As", 0.8796, 0.6245, 0.0376], ["Ga", 0.9886, 0.273, 0.9924], ["Ga", 0.2569, 0.0033, 0.002], ["Ga", 0.0217, 0.7391, 0.9945], ["Ga", 0.2361, 0.5203, 0.9993], ["Ga", 0.4628, 0.2943, 0.9981], ["Ga", 0.8111, 0.9584, 0.9959], ["Ga", 0.4973, 0.7612, 0.0056], ["Ga", 0.7691, 0.4791, 0.9966], ["N", 0.6466, 0.9345, 0.704], ["O", 0.3617, 0.1317, 0.5256], ["O", 0.6386, 0.9068, 0.8003], ["La", 0.6652, 0.879, 0.5774], ["N", 0.8185, 0.1039, 0.7894], ["O", 0.1629, 0.8513, 0.8758], ["La", 0.468, 0.3941, 0.6656], ["La", 0.5053, 0.7814, 0.8372], ["O", 0.9157, 0.3989, 0.8704], ["La", 0.7836, 0.8368, 0.752], ["La", 0.0825, 0.2886, 0.8494], ["O", 0.7145, 0.0021, 0.9535], ["La", 0.7888, 0.2843, 0.8262], ["O", 0.0276, 0.5419, 0.4598], ["O", 0.8047, 0.8239, 0.6256], ["N", 0.2734, 0.8066, 0.4577], ["La", 0.2115, 0.6289, 0.4933], ["O", 0.6328, 0.048, 0.6176], ["O", 0.2774, 0.4209, 0.6978], ["O", 0.9416, 0.9116, 0.7105], ["La", 0.9942, 0.0943, 0.7548], ["O", 0.378, 0.6507, 0.8881], ["N", 0.3561, 0.4121, 0.975], ["La", 0.4814, 0.0755, 0.6629], ["N", 0.6588, 0.1415, 0.4413], ["O", 0.0653, 0.6783, 0.5374], ["N", 0.0778, 0.2197, 0.9497], ["O", 0.083, 0.2892, 0.7787], ["N", 0.137, 0.631, 0.9692], ["La", 0.8058, 0.491, 0.587], ["N", 0.8645, 0.3686, 0.9706], ["La", 0.9697, 0.673, 0.6826], ["O", 0.6761, 0.5617, 0.9603], ["O", 0.3796, 0.7786, 0.6915], ["N", 0.2068, 0.4315, 0.5213], ["La", 0.2154, 0.0353, 0.4802], ["La", 0.7797, 0.9678, 0.8441], ["La", 0.7986, 0.0046, 0.6637], ["N", 0.6995, 0.1645, 0.8784], ["O", 0.2894, 0.9969, 0.6303], ["O", 0.7984, 0.798, 0.4532], ["La", 0.058, 0.0222, 0.9309], ["O", 0.5146, 0.5576, 0.7094], ["La", 0.8277, 0.9833, 0.4873], ["La", 0.2655, 0.1563, 0.5855], ["O", 0.3005, 0.5936, 0.599], ["O", 0.4406, 0.9847, 0.873], ["O", 0.1094, 0.7963, 0.6468], ["La", 0.941, 0.1825, 0.5776], ["O", 0.9479, 0.387, 0.5499], ["La", 0.4926, 0.7892, 0.4695], ["N", 0.4292, 0.2306, 0.6196], ["La", 0.0439, 0.322, 0.4906], ["O", 0.038, 0.5852, 0.8215], ["La", 0.5994, 0.7321, 0.6764], ["La", 0.6676, 0.4338, 0.478], ["O", 0.7342, 0.5628, 0.5264], ["La", 0.2994, 0.2551, 0.7638], ["La", 0.5045, 0.2102, 0.8569], ["La", 0.496, 0.9865, 0.9367], ["La", 0.1115, 0.3099, 0.679], ["O", 0.8539, 0.8378, 0.5363], ["La", 0.2568, 0.7655, 0.9268], ["N", 0.9228, 0.8595, 0.969], ["La", 0.1263, 0.4866, 0.5814], ["N", 0.8503, 0.3623, 0.4428], ["La", 0.3152, 0.6011, 0.7334], ["O", 0.353, 0.453, 0.7793], ["La", 0.8904, 0.6692, 0.4972], ["La", 0.0003, 0.4782, 0.9274], ["La", 0.5948, 0.4745, 0.7726], ["La", 0.3171, 0.7826, 0.6286], ["La", 0.7258, 0.2109, 0.9414], ["O", 0.4482, 0.9997, 0.4547], ["N", 0.4773, 0.7773, 0.9538], ["O", 0.9649, 0.4566, 0.695], ["N", 0.5913, 0.2435, 0.6948], ["La", 0.4829, 0.5832, 0.5705], ["O", 0.4736, 0.4406, 0.4503], ["O", 0.5985, 0.9022, 0.5131], ["N", 0.011, 0.02, 0.458], ["N", 0.5906, 0.2819, 0.802], ["La", 0.1034, 0.9954, 0.6677], ["O", 0.8031, 0.298, 0.6156], ["La", 0.2481, 0.0095, 0.8433], ["O", 0.7816, 0.6832, 0.7078], ["O", 0.905, 0.8276, 0.8092], ["La", 0.4876, 0.5405, 0.9364], ["O", 0.1601, 0.9777, 0.7821], ["O", 0.0909, 0.1491, 0.5315], ["O", 0.5431, 0.5879, 0.8241], ["O", 0.2873, 0.2245, 0.8344], ["O", 0.8891, 0.6349, 0.9086], ["O", 0.1839, 0.4125, 0.8909], ["O", 0.7576, 0.1093, 0.5398], ["O", 0.0751, 0.0965, 0.8693], ["La", 0.1082, 0.7676, 0.8049], ["La", 0.6144, 0.2449, 0.5882], ["La", 0.9948, 0.4802, 0.7645], ["O", 0.5106, 0.2049, 0.9536], ["La", 0.6216, 0.1097, 0.7568], ["N", 0.928, 0.1765, 0.6916], ["O", 0.4468, 0.3889, 0.8903], ["O", 0.4165, 0.0852, 0.7626], ["O", 0.1184, 0.2864, 0.612], ["N", 0.3309, 0.7699, 0.7904], ["La", 0.558, 0.1006, 0.5025], ["La", 0.3637, 0.3325, 0.495], ["La", 0.7533, 0.7502, 0.9378], ["O", 0.6204, 0.6293, 0.4322], ["La", 0.9811, 0.8052, 0.5896], ["O", 0.6992, 0.7887, 0.8753], ["N", 0.5235, 0.7492, 0.6085], ["O", 0.603, 0.4536, 0.6115], ["N", 0.8029, 0.4786, 0.7899], ["N", 0.2675, 0.9925, 0.9491], ["La", 0.7956, 0.3242, 0.6843], ["O", 0.1998, 0.1412, 0.7093], ["N", 0.2236, 0.231, 0.4553], ["La", 0.3432, 0.4988, 0.8454], ["O", 0.5678, 0.3212, 0.5231], ["La", 0.2772, 0.2756, 0.9311], ["La", 0.8424, 0.6112, 0.8439], ["La", 0.3294, 0.9145, 0.745], ["O", 0.0998, 0.6562, 0.7401], ["O", 0.9923, 0.0107, 0.6132], ["O", 0.4153, 0.6553, 0.5113], ["O", 0.9576, 0.5981, 0.6135]]}, "definitions": "The barrier for holes is the channel's valence edge less the insulator's, and that for electrons is the insulator's conduction edge less the channel's. By our own rule, the glass's valence edge passes over one filled level for every 20 anions, which in oxides usually puts it 0.2 to 0.7 eV under the highest, and with nitrogen can put it further. Its conduction edge passes over up to as many empty levels that are spread over fewer than ten atoms.", "run_times": ["r²SCAN and HSE06 on the channel's crystal in our DFT code (8 atoms): 46 s on 16 vCPUs (Intel Xeon).", "melt, quench and vibrations of the glass with PET-MAD, 6 runs (92 atoms): 809 to 1,671 s each on 4 vCPUs (AMD EPYC, Intel Xeon).", "r²SCAN relaxation of the glass in our DFT code, 6 runs (92 atoms): 412 to 1,314 s each on 16 vCPUs (AMD EPYC).", "levels of the glass in our DFT code, once with HSE06 and twice with dielectric-dependent PBE0, 6 runs (92 atoms): 327 to 481 s each on 16 vCPUs (AMD EPYC).", "melt and quench of the insulator on the channel with PET-MAD, 10 runs (216 atoms): 580 to 2,804 s each on 16 vCPUs (AMD EPYC, Intel Xeon).", "r²SCAN relaxation of the stack in our DFT code, 10 runs (216 atoms): 360 to 957 s each on 16 vCPUs (AMD EPYC, Intel Xeon)."]}